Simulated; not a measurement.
{"formula": "Gd2Mo3O12", "space_group": "P-42_1m", "property": "a calculation that gave no result", "of": {"calculation": "a search for hops in a learned potential", "settings": {"ion": "Gd", "by": "vacancy"}}, "method": {"name": "a search for hops in a learned potential, for the crystal as relaxed in r²SCAN", "program": "UPET 0.3.1, and the DFT code"}, "notes": ["The remaining notes are on the crystal's structure and ground state.", "A real form can lie above another if it is made at high pressure or temperature. DFT can also misrank two forms, as r²SCAN puts rutile above anatase, and hcp Co above bcc.", "In a wide-gap oxide of Ti, V, Nb, Ta, Mo or W, the gap in r²SCAN is typically 0 to 15% below the measured edge of absorption, by our tests.", "r²SCAN can choose the wrong magnetic order, or give one to a crystal that really has none."], "caution": "The crystal's structure or ground state is in some doubt; see the notes after the results.", "structure": {"cell": {"a": 7.437, "c": 10.67}, "sites": [["Gd", "4e", 0.1875, 0.6875, 0.2615], ["Mo", "2a", 0, 0, 0], ["Mo", "4e", 0.2076, 0.7076, 0.6445], ["O", "4e", 0.1952, 0.6952, 0.4807], ["O", "4e", 0.3726, 0.8726, 0.6899], ["O", "8f", 0.0019, 0.2255, 0.7038], ["O", "8f", 0.0404, 0.8113, 0.0958]], "relaxed_in": "r²SCAN", "starting_structure": "a calculated one from the Materials Project"}, "ground_state": {"method": "r²SCAN", "program": "dft", "energy_above_hull_meV_per_atom": 10, "magnetic_order": "antiferromagnetic", "kind_of_order_is_decided_in_this_method": false}, "notes_on_the_results": {"notes": ["No barrier is given for Gd by vacancies, since the search in the learned potential failed to reach the saddle of a hop that may decide the barrier. So DFT had no sound path to calculate. The search ran in the learned potential PET-OMat, in a supercell of 68 atoms that repeats every 10.5 Å, with the crystal's lattice held. The vacancy and its saddles were then relaxed again in a cell of 272 atoms (18.3 Å), whose energies are given. The potential has no notion of charge. In PET-OMat the perfect supercell is slightly unstable: relaxed from small random shifts, its atoms end up to 0.28 Å from their sites, and its energy falls by 0.5 meV per atom, or 0.03 eV in all. The hops are those of the distorted supercell, with one of each kind standing for the rest. The vacancy is split, with one Gd between two empty sites that lie 3.94 Å apart (that Gd has 6 O at 2.24 to 2.31 Å, and 2 atoms of O have moved up to 1.1 Å). It is 0.21 eV higher on a single site. Energies are counted from the vacancy's lowest form. The vacancy's lowest hops are one from the split vacancy to the split vacancy, in which 3 atoms move, but not in step, by 5.42, 2.33 and 2.33 Å, with its saddle at 1.85 eV; one from the plain vacancy to the plain vacancy, of 6.57 Å along ⟨110⟩, at 2.16 eV (3.92 in the smaller cell); one from the split vacancy to the plain vacancy, in which 2 atoms move, but not in step, by 6.77 and 2.33 Å, at 2.16 eV (3.16 in the smaller cell); one from the plain vacancy to the plain vacancy, of 5.42 Å in the ab plane, at 4.00 eV (2.19 in the smaller cell); one from the split vacancy to the plain vacancy, in which 2 atoms move, but not in step, by 7.44 and 2.33 Å, at 4.00 eV. Of 16 candidate hops, 8 were followed to a saddle. As the potential relaxes them, without DFT, the hops that it followed to a saddle cross the crystal in the ab plane at 1.85 eV, which is at best an upper limit. That figure doesn't count as a value. Halfway along, and roughly relaxed by the potential in the smaller cell, one hop whose saddle wasn't reached lies at 1.79 eV (though its saddle is probably over 1.97). The search broke down there, so that is no result. Its band had its highest image at 2.34 eV when given up, which is no result either. Every barrier, place, length and energy here, but the perfect crystal's, comes from structures that the learned potential relaxed and DFT didn't. Fixed settings of the search for hops, unless a run says otherwise: BFGS relaxes the defect's forms to 0.015 eV/Å or for 150 steps, whichever comes first. Each hop is first relaxed halfway along, in up to 5 of the roomiest ways past the atoms in between. Only hops that may bear on a barrier, and a few more, get a band, by one of those ways. Another way gets one only if its middle lies below that band's top, so a lower way can be missed. A band starts with 5 to 9 images between its ends, and has springs of 1 eV/Å² and the improved tangent. FIRE moves it to 0.3 eV/Å or for 25 steps, and then, with its top image climbing and looser limits for the others, to 0.04 eV/Å or for 80 steps. A band that passes a resting place is split there. A top image that hasn't settled is then moved on its own, by BFGS. A hop is given up if its ends relax to other places, if over 0.12 eV/Å is left on its top image, or if an atom jumps over 2.2 Å between images. In a larger cell BFGS relaxes each form and saddle to 0.01 eV/Å or for 110 steps, with a saddle kept from moving along its band. Any band still running 120 minutes into the search is stopped, and so is any relaxation at 180 minutes. Within one search, any second potential only recalculates the energies, with no atom moved, and its figures aren't given here.", "The remaining notes are on the crystal's structure and ground state.", "The crystal lies 10 meV per atom above another structure of this formula, a measured one (COD 4002087) in space group C2/c.", "The magnetic order is undecided, since the lowest states are too close to rank with confidence."]}, "run_times": {"this_calculation": ["The learned potential PET-OMat, relaxations and nudged elastic bands for a vacancy's hops, then single points of the smaller cell in MACE-MPA-0 (67 atoms, at least 8 paths, minima and saddles relaxed again with 271 atoms): 62 min on 16 vCPUs (AMD EPYC)."]}}